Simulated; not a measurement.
{"formula": "CuIn2Ga8", "space_group": "P4/mmm", "property": "Bader charges", "method": {"name": "r²SCAN, with Bader's analysis of the density", "program": "our DFT code", "known_error": "In our tests on over 100 crystals, our DFT code's and VASP's mean charges of an element differed by 0.01 e in the median, and by about 0.3 e at most, in perchlorates, where our DFT code's match a calculation with all the electrons."}, "notes": ["Sites are numbered by element in the order of the structure's list, and are given only where an element's atoms differ by 0.05 e or more.", "A Bader charge is not an oxidation state: in a salt it's usually smaller, and in an alloy it also counts how the atoms share the space.", "Our own script averages the atoms' charges, and gives any maximum of the density on a bond between two like atoms of a non-metal or metalloid to those atoms.", "Electrons between the atoms, as in an electride, count as an atom's unless the density has a maximum there."], "values": {"mean_charges_e": {"Cu": -0.43, "In": 0.25, "Ga": -0.01}, "charges_of_unlike_sites_e": {"Ga1": -0.06, "Ga2": -0.18, "Ga3": 0.1}, "mean_basin_volumes_Å3": {"Cu": 14.4, "In": 23.7, "Ga": 18.9}}, "structure": {"cell": {"a": 3.911, "c": 13.946}, "sites": [["Cu", "1a", 0, 0, 0], ["In", "2g", 0, 0, 0.3317], ["Ga", "2e", 0, 0.5, 0.5], ["Ga", "2h", 0.5, 0.5, 0.2486], ["Ga", "4i", 0, 0.5, 0.1096]], "relaxed_in": "r²SCAN", "starting_structure": "a calculated one from the Alexandria database"}, "ground_state": {"method": "r²SCAN", "program": "our DFT code", "energy_above_hull_meV_per_atom": 90, "magnetic_order": "none"}, "run_times": {"this_property": ["Our DFT code, r²SCAN single point with Bader charges (11 atoms, 400 k-points): 39 s on 4 vCPUs (AMD EPYC)."]}}